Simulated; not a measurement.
{"formula": "Au3Zn2In2", "space_group": "C2/m", "property": "Mössbauer parameters", "of": {"nucleus": "197Au"}, "method": {"name": "r²SCAN", "program": "dft", "known_error": "Those of linear gold(I) were 11 to 38% too small, and those of square-planar gold(III) up to 1.9 mm/s off, most of all where the measured one is near zero."}, "notes": ["Spin–orbit coupling is left out, which can move the gradients at and beside Au and In. In our tests it moved some heavy elements' by next to nothing, and Bi's in Bi₂Se₃ by over half.", "Where the asymmetry is near 1, the signs and Vzz's axis say little.", "The line was fitted to shifts from −1.47 to +2.45 mm/s, so one outside that range may be further off."], "caution": "Some of these results are doubtful; see the notes after them.", "structure": {"cell": {"a": 7.567, "b": 4.633, "c": 7.856, "beta": 102.84}, "sites": [["Au", "2a", 0, 0, 0], ["Au", "4i", 0.2332, 0, 0.756], ["Zn", "4i", 0.3815, 0, 0.1151], ["In", "4i", 0.1459, 0, 0.3827]], "relaxed_in": "r²SCAN", "starting_structure": "a calculated one from the Alexandria database"}, "values": {"sites": {"Au1": {"isomer_shift_mm_per_s": null, "quadrupole_splitting_mm_per_s": -1.88, "Vzz_1e21_V_per_m2": -15.9, "asymmetry": 0.86, "Vzz_axis": "towards a neighbouring Au"}, "Au2": {"isomer_shift_mm_per_s": null, "quadrupole_splitting_mm_per_s": 1.0, "Vzz_1e21_V_per_m2": 8.35, "asymmetry": 0.92, "Vzz_axis": "at 87° to its shortest bond (to Zn)"}}}, "ground_state": {"method": "r²SCAN", "program": "dft", "energy_above_hull_meV_per_atom": 72, "magnetic_order": "none"}, "notes_on_the_results": {"notes": ["The parameters are for atoms at rest. Velocities are for the γ ray of 77.3 keV. The splitting has the sign of eQVzz, for the ground level's tabulated quadrupole moment Q of +547 mb (Stone, IAEA, INDC(NDS)-0833, 2021). A site's number counts its element's sites in the structure's order.", "At Au1 the isomer shift comes out as +1.84 mm/s.", "At Au2 the isomer shift comes out as +3.10 mm/s.", "At Au2, a coarser mesh of k-points changes the quadrupole splitting by 0.05 mm/s.", "By Löwdin's projections in the DFT code, Au1's d orbitals hold 9.75 electrons, and dxy + dx²−y² − (dxz + dyz)/2 − dz² is +0.01, with z along the axis of Vzz; Au2's d orbitals hold 9.69 electrons, and dxy + dx²−y² − (dxz + dyz)/2 − dz² is 0.00, with z along the axis of Vzz. These counts move charge from anions to cations, so they compare only between sites with like neighbours, and to about 0.03 electron. A positive imbalance makes Vzz more positive, but uneven p orbitals, which aren't counted, often outweigh it.", "The isomer shift is against a source in Pt, from the density at the nucleus by a straight line that is fitted to the measured shifts of 12 sites. It misses those by nearly a fifth of their range, so the shift isn't given as a value."]}, "run_times": {"this_property": ["r²SCAN single point with electric field gradients (7 atoms, 2,880 k-points): 47 s on 16 vCPUs (Intel Xeon).", "r²SCAN single point with electric field gradients on a coarser k-mesh as a check (7 atoms, 1,372 k-points): 72 s on 4 vCPUs (Intel Xeon).", "r²SCAN single point (7 atoms, 675 k-points): 12 s on 16 vCPUs (AMD EPYC).", "Together these used 21 vCPU-minutes."]}}